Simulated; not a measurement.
{"formula": "BaAg2Te2", "space_group": "P-3m1", "property": "spin–orbit splittings at the band edges", "method": {"name": "r²SCAN with spin–orbit coupling", "program": "dft", "known_error": "In our tests on 11 semiconductors with no atom heavier than tellurium, r²SCAN's split-off energies were typically 5% under the measured ones (in Carrier and Wei, arXiv:cond-mat/0403409), while its gaps are usually too narrow, and its spin splittings have had only one test against measurement (Sakano et al., arXiv:1205.3005)."}, "notes": ["The bands, and so the gap, were made self-consistent with spin–orbit coupling, with no atom moved.", "The crystal has an inversion, which with time reversal keeps every level twofold, so no band's spins are split.", "The remaining notes are on the crystal's structure and ground state.", "r²SCAN+rVV10 puts Cu's and Ag's filled d levels too high, so such a compound's gap is typically 0.6 to 1.1 eV too narrow, and can close.", "With spin–orbit coupling a gap in r²SCAN+rVV10 is usually too narrow, so it needn't be nearer the real one than the gap without."], "caution": "The crystal's structure or ground state is in some doubt; see the notes after the results.", "values": {"r²SCAN_gap_without_the_coupling_eV": 1.45, "r²SCAN_gap_with_the_coupling_eV": 1.25, "valence_top_at": "Γ", "conduction_bottom_at": "Γ", "valence_split_off_energy_eV": 0.61, "valence_spin_splitting_meV": 0, "valence_spin_splitting_coefficient_α_eV_Å": 0, "conduction_spin_splitting_meV": 0, "conduction_spin_splitting_coefficient_α_eV_Å": 0}, "structure": {"cell": {"a": 4.759, "c": 7.841}, "sites": [["Ag", "2d", "1/3", "2/3", 0.3658], ["Ba", "1a", 0, 0, 0], ["Te", "2d", "1/3", "2/3", 0.7364]], "relaxed_in": "r²SCAN+rVV10", "starting_structure": "a calculated one from the Alexandria database"}, "ground_state": {"method": "r²SCAN+rVV10", "program": "dft", "energy_above_hull_meV_per_atom": 36, "magnetic_order": "none"}, "notes_on_the_results": {"notes": ["Without the coupling, the valence edge at Γ has three levels within 147 meV. With it, the second pair of levels there lies 93 meV lower than the first, and the third 674 meV lower. That fits one threefold level which the crystal field has split, with a split-off energy of 614 meV, though the levels' orbitals weren't examined.", "Without the coupling, the conduction edge isn't a threefold level that lies clear of the other bands, so it gets no split-off energy.", "The remaining notes are on the crystal's structure and ground state.", "The crystal lies 36 meV per atom above another structure of this formula, one from the Materials Project in space group Pnma."]}, "run_times": {"this_property": ["r²SCAN single point, 2 runs (5 atoms): 6 s (75 k-points) and 10 s (288 k-points) on 4 vCPUs (AMD EPYC).", "r²SCAN single point with band energies, 2 runs (5 atoms, 75 k-points): 6 s (bands at 7 k-points) and 10 s (bands at 68 k-points) on 4 vCPUs (AMD EPYC).", "r²SCAN+SOC single point with band energies (5 atoms, 75 k-points, with a search for the band edges over many further k-points): 6 s on 16 vCPUs (AMD EPYC).", "Together these used 3.7 vCPU-minutes."]}}